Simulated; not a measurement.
{"formula": "Mn2FeCo", "space_group": "F-43m", "property": "plasma frequency and Fermi velocity", "method": {"name": "r²SCAN", "program": "The DFT code and BoltzTraP2 26.3.1", "known_error": "In our tests on 28 metals, its plasma frequencies missed the measured ones by 13% in the median and were mostly too high, most of all in the magnets Fe and FeSn, at 1.7 and 2.6 times the measured."}, "notes": ["BoltzTraP2 interpolated the bands from 145 irreducible k-points. The sums over the Fermi surface are at 300 K, without spin–orbit coupling. The plasma frequency is Drude's, unscreened. All electrons are taken to have one mean free path λ, which isn't calculated. Correlations that make electrons heavier are left out.", "These are the figures of the magnetic order that is given, and can change much with that order.", "The remaining notes are on the crystal's structure and ground state.", "r²SCAN puts the magnetic metals Cr, Fe and Co too low in energy beside many of their compounds, so one that has been made can seem unstable, most of all where that element is among its competing phases.", "r²SCAN can give a metal moments that are too large, or that the real one lacks, and can choose the wrong order.", "r²SCAN's large moments on Mn made several metals' volumes over 5% too large in our tests."], "caution": "The crystal's structure or ground state is in some doubt; see the notes after the results.", "values": {"plasma_frequency_eV": 4.78, "rms_fermi_velocity_1e5_m_per_s": 3.61, "resistivity_times_mean_free_path_1e-16_ohm_m2": 8.8, "spin_polarisation_of_current_percent": 57}, "structure": {"cell": {"a": 5.866}, "sites": [["Mn", "4a", 0, 0, 0], ["Mn", "4c", 0.25, 0.25, 0.25], ["Fe", "4b", 0.5, 0.5, 0.5], ["Co", "4d", 0.75, 0.75, 0.75]], "relaxed_in": "r²SCAN", "starting_structure": "a calculated one from the Alexandria database"}, "ground_state": {"method": "r²SCAN", "program": "dft", "energy_above_hull_meV_per_atom": 207, "magnetic_order": "ferrimagnetic", "kind_of_order_is_decided_in_this_method": false}, "notes_on_the_results": {"notes": ["The mean plasma frequency is 4.23 eV for the majority spin and 2.22 eV for the minority spin, which add in squares. In these sums the two spins have 0.32 and 0.53 states per eV and atom, with root-mean-square velocities of 5.19 and 2.13 × 10⁵ m/s. With one relaxation time, the current's spin polarisation is 57%, in favour of the majority spin.", "The remaining notes are on the crystal's structure and ground state.", "The crystal's relaxation moved far from the starting structure.", "The crystal's relaxation began in space group I-4m2 with 4 atoms in the primitive cell, and ended within 0.03 Å of the higher symmetry of space group F-43m.", "The magnetic order is undecided, since the lowest states are too close to rank with confidence."]}, "run_times": {"this_property": ["r²SCAN single point with band energies, 3 runs (4 atoms, 16×16×16 k-mesh, spin-polarised): from 21 s (bands at 56 k-points) to 36 s (bands at 320 k-points) on 4 vCPUs (AMD EPYC), summing to 85 s.", "BoltzTraP2, band interpolation and Boltzmann transport, 2 runs (4 atoms, 8 bands): 14 s (56 irreducible k-points) and 15 s (145 irreducible k-points) on 4 vCPUs (AMD EPYC).", "Together these used 7.6 vCPU-minutes."]}}